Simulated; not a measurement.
{"formula": "C12H16Cl2O3S", "space_group": "P-1", "property": "spin–orbit splittings at the band edges", "method": {"name": "r²SCAN with spin–orbit coupling", "program": "dft", "known_error": "In our tests on 11 semiconductors with no atom heavier than tellurium, r²SCAN's split-off energies were typically 5% under the measured ones (in Carrier and Wei, arXiv:cond-mat/0403409), while its gaps are usually too narrow, and its spin splittings have had only one test against measurement (Sakano et al., arXiv:1205.3005)."}, "notes": ["The bands, and so the gap, were made self-consistent with spin–orbit coupling, with no atom moved.", "The crystal has an inversion, which with time reversal keeps every level twofold, so no band's spins are split.", "Coordinates of k are in the reciprocal axes of the conventional cell.", "The remaining notes are on the crystal's structure and ground state.", "In a crystal of molecules, the gap in r²SCAN+rVV10 was typically 35 to 45% narrower than by G₀W₀ in our tests."], "structure": {"cell": {"a": 7.363, "b": 10.133, "c": 10.42, "alpha": 111.95, "beta": 99.62, "gamma": 103.93}, "sites": [["C", "2i", 0.0354, 0.3003, 0.179], ["C", "2i", 0.084, 0.3671, 0.0751], ["C", "2i", 0.1719, 0.281, 0.9625], ["C", "2i", 0.1969, 0.7614, 0.5425], ["C", "2i", 0.2095, 0.8728, 0.4949], ["C", "2i", 0.2043, 0.2892, 0.2734], ["C", "2i", 0.2127, 0.3506, 0.8604], ["C", "2i", 0.3005, 0.8012, 0.6839], ["C", "2i", 0.3234, 0.0232, 0.5852], ["C", "2i", 0.3258, 0.1398, 0.5295], ["C", "2i", 0.4173, 0.9491, 0.7755], ["C", "2i", 0.4287, 0.0591, 0.7251], ["H", "2i", 0.0472, 0.6202, 0.9782], ["H", "2i", 0.0766, 0.8104, 0.8852], ["H", "2i", 0.084, 0.3708, 0.8136], ["H", "2i", 0.108, 0.6454, 0.4715], ["H", "2i", 0.1303, 0.8438, 0.3852], ["H", "2i", 0.1514, 0.2437, 0.3448], ["H", "2i", 0.1827, 0.1548, 0.5139], ["H", "2i", 0.2686, 0.2127, 0.2066], ["H", "2i", 0.255, 0.2764, 0.7736], ["H", "2i", 0.3014, 0.2648, 0.0132], ["H", "2i", 0.3165, 0.3989, 0.3388], ["H", "2i", 0.3319, 0.4578, 0.9175], ["H", "2i", 0.3542, 0.1036, 0.4244], ["H", "2i", 0.4342, 0.2493, 0.6022], ["H", "2i", 0.4985, 0.9785, 0.8846], ["H", "2i", 0.4796, 0.8258, 0.2029], ["O", "2i", 0.0497, 0.6007, 0.7259], ["O", "2i", 0.3101, 0.5314, 0.646], ["O", "2i", 0.3824, 0.7287, 0.896], ["S", "2i", 0.2775, 0.66, 0.7449], ["Cl", "2i", -0.0061, 0.0916, 0.8581], ["Cl", "2i", 0.2568, 0.5566, 0.1786]], "relaxed_in": "r²SCAN+rVV10", "starting_structure": "a measured one from the Crystallography Open Database"}, "values": {"r²SCAN_gap_without_the_coupling_eV": 4.27, "r²SCAN_gap_with_the_coupling_eV": 4.27, "valence_top_at": "zone-boundary point k = (0.5, 0, 0)", "conduction_bottom_at": "zone-boundary point k = (0, 0, 0.5)", "valence_spin_splitting_meV": 0, "valence_spin_splitting_coefficient_α_eV_Å": 0, "conduction_spin_splitting_meV": 0, "conduction_spin_splitting_coefficient_α_eV_Å": 0}, "ground_state": {"method": "r²SCAN+rVV10", "program": "dft", "energy_above_hull_meV_per_atom": 179, "magnetic_order": "none"}, "notes_on_the_results": {"notes": ["Without the coupling, neither edge is a threefold level that lies clear of the other bands, so no split-off energy is given."]}, "run_times": {"this_property": ["r²SCAN single point, 2 runs (68 atoms): 7 s (18 k-points) and 20 s (80 k-points) on 16 vCPUs (AMD EPYC).", "r²SCAN single point with band energies, 2 runs (68 atoms, 18 k-points): 11 s (bands at 29 k-points) and 23 s (bands at 77 k-points) on 16 vCPUs (AMD EPYC).", "r²SCAN+SOC single point with band energies (68 atoms, 18 k-points, with a search for the band edges over many further k-points): 22 s on 16 vCPUs (AMD EPYC).", "Together these used 22 vCPU-minutes."]}}